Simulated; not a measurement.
{"formula": "Ag5MnTe6", "space_group": "C2/m", "property": "relaxed structure and formation energy", "method": {"name": "r²SCAN+rVV10", "program": "dft"}, "notes": ["A learned potential took the relaxation's first steps, and DFT finished it. No distortion of lower symmetry was looked for, except any that an order of spins or orbitals brings, so the crystal may be unstable against one.", "The values with spin–orbit coupling rest on a further run, with no atom moved and the spins started along c. All the others leave it out.", "The hull is built from a list of measured and predicted phases of these elements, in the same method. Most of those were relaxed by a learned potential and then loosely by DFT, which in a few left the potential's cell as it was.", "In our tests the cohesive energies of 22 transition metals missed by 0.4 eV per atom on average, and a compound carries its elements' errors in proportion.", "The states at the Fermi level are averaged over about 0.1 eV.", "A label such as Ag1 counts that element's sites, in the structure's order.", "The formation energy is relative to fcc Ag, antiferromagnetic δ-Mn (lower in r²SCAN+rVV10 than its usual form) and trigonal Te.", "Our list of phases has no other structure of this formula, so none was compared.", "r²SCAN+rVV10 can give a metal moments that are too large, or that the real one lacks, and can choose the wrong order."], "values": {"formation_energy_eV_per_atom": -0.112, "energy_above_hull_meV_per_atom": 42, "cohesive_energy_eV_per_atom": 2.97, "band_gap_eV": 0.0, "states_at_fermi_level_per_eV_per_atom": 0.49, "unenhanced_sommerfeld_coefficient_mJ_per_K2_per_mol_of_atoms": 1.15, "density_g_per_cm3": 7.75, "volume_Å3_per_atom": 24.27, "magnetic_order": "ferromagnetic", "kind_of_order_is_decided_in_this_method": true, "net_moment_μB_per_formula_unit": 3.72, "formation_energy_with_spin_orbit_eV_per_atom": -0.11, "band_gap_with_spin_orbit_eV": 0.0, "states_at_fermi_level_with_spin_orbit_per_eV_per_atom": 0.48, "dimensions_of_bonding": 3, "is_polar": false, "nearest_neighbours_Å": {"Mn–Te": 2.76, "Ag–Te": 2.84}, "neighbours": {"Ag1": "6 Te (4 at 2.87 and 2 at 3.06 Å) [AgTe₆ octahedron, angles 87 to 93°]", "Ag2": "6 Te (2 at 2.84, 2 at 2.92 and 2 at 3.00 Å) [AgTe₆ octahedron, angles 86 to 93°]", "Ag3": "6 Te (2 at 2.87, 2 at 2.89 and 2 at 2.98 Å) [AgTe₆ octahedron, angles 85 to 93°]", "Mn": "6 Te (2 at 2.76 and 4 at 2.80 Å) [MnTe₆ octahedron]", "Te1": "1 Mn at 2.76 Å and 5 Ag (2 at 2.87, 2 at 2.92 and 1 at 3.06 Å)", "Te2": "1 Mn at 2.80 Å and 5 Ag at 2.84 to 3.00 Å"}, "lowest_mixture_of_other_formulas": [{"formula": "Ag2Te", "space_group": "P2_1/c", "share_of_atoms": 0.625, "formation_energy_eV_per_atom": -0.081, "structure_is_from": "the Materials Project"}, {"formula": "MnTe2", "space_group": "P-3m1", "share_of_atoms": 0.25, "formation_energy_eV_per_atom": -0.41, "structure_is_by_analogy": true}, {"formula": "Te", "share_of_atoms": 0.125}], "energy_above_that_mixture_meV_per_atom": 42}, "structure": {"cell": {"a": 7.077, "b": 12.287, "c": 7.13, "beta": 110.04}, "sites": [["Ag", "2a", 0, 0, 0], ["Ag", "4g", 0, 0.3366, 0], ["Ag", "4h", 0, 0.1694, 0.5], ["Mn", "2d", 0, 0.5, 0.5], ["Te", "4i", 0.2539, 0, 0.7285], ["Te", "8j", 0.2384, 0.3395, 0.7507]], "relaxed_in": "r²SCAN+rVV10", "before_relaxation": {"source": "a calculated one from the Alexandria database", "space_group": "C2/m", "cell": {"a": 7.166, "b": 12.424, "c": 7.209, "beta": 110.37}, "sites": [["Ag", "2a", 0, 0, 0], ["Ag", "4g", 0, 0.338, 0], ["Ag", "4h", 0, 0.1709, 0.5], ["Mn", "2d", 0, 0.5, 0.5], ["Te", "4i", 0.2559, 0, 0.7159], ["Te", "8j", 0.231, 0.3429, 0.7505]]}}, "notes_on_the_results": {"notes": ["Through their 6 Te, Ag1 and Ag2 each share edges with 10 Ag and 2 Mn, and corners with 4 Ag (Ag–Te–Ag 173 to 177°) and 2 Mn. Through its 6 Te, Ag3 shares edges with 9 Ag and 3 Mn, and corners with 6 Ag (Ag–Te–Ag 173 to 177°). Through its 6 Te, Mn shares edges with 12 Ag, and corners with 6 Ag.", "The MnTe₂ in the mixture lies 5 meV per atom below a measured form, which is in space group Pa-3 (COD 1011352)."], "on_the_method": {"known_error": "On compounds with a large volume per atom in our tests, it missed measured formation enthalpies by 0.06 eV per atom and volumes by 1.7% on average. Its competing phases and elements may have used any of our builds. Put on one zero, their energies agreed within 0.13 meV per atom in nine of ten, but about one magnetic run in fifty ended in another state."}}, "run_times": {"relaxation_and_ground_state": ["The learned potential PET-OMat, first guess at the structure, which DFT may not use (12 atoms): 9 s on 4 vCPUs (AMD EPYC).", "r²SCAN+rVV10 single point (12 atoms, 32 k-points, spin-polarised): 49 s on 4 vCPUs (Intel Xeon).", "r²SCAN+rVV10 single point, 14 runs (spin-polarised): from 13 s (12 atoms, 192 k-points, light settings) to 2.5 min (48 atoms, 80 k-points) on 16 vCPUs, summing to 12 min.", "r²SCAN+rVV10 relaxation, 4 runs (spin-polarised): from 31 s (12 atoms, 135 k-points, 6 steps) to 3.1 min (48 atoms, 80 k-points, 4 steps) on 16 vCPUs (AMD EPYC), summing to 6.4 min.", "r²SCAN+rVV10 single point with band energies (12 atoms, 320 k-points, bands at 222 k-points, spin-polarised): 57 s on 16 vCPUs (AMD EPYC).", "r²SCAN+rVV10 single point with density of states (12 atoms, 4×4×4 k-mesh, 8×8×8 k-mesh for the density of states, spin-polarised): 14 s on 16 vCPUs (AMD EPYC).", "r²SCAN+rVV10+SOC single point with density of states (12 atoms, 4×4×4 k-mesh, 8×8×8 k-mesh for the density of states): 2.1 min on 16 vCPUs (Intel Xeon).", "Together these used 5.8 vCPU-hours."]}}